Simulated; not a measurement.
{"material": "amorphous Ge₂₂Sb₅Te₄₉Se₂₄", "nominal_atomic_percent": {"Ge": 22.0, "Sb": 5.0, "Se": 24.0, "Te": 49.0}, "how_its_cells_were_made": "A learned potential (a NEP) cooled 6 melts of about 100 atoms (starting temperature 1200 K) at 0.7 K/ps, under 0.3 GPa, and another, PET-MAD, annealed them. VASP, in r²SCAN+rVV10 without spin, then relaxed each glass's atoms and volume at 0 K. The melts were cooled under a load, which was chosen to bring six trial glasses near their measured densities. So fast a quench leaves more disorder than a real glass has, and the composition may really crystallise or unmix.", "cell": "Number 1 of 6. One cell's values scatter about the glass's.", "atoms_in_the_cell": {"Ge": 22, "Sb": 4, "Se": 24, "Te": 49}, "structure": {"method": "A learned potential's quench, last relaxed in r²SCAN+rVV10 by our DFT code.", "cubic_cell_side_angstrom": 14.933, "positions_angstrom": {"Ge": [[4.03, 3.71, 11.65], [3.41, 8.73, 12.04], [6.51, 10.13, 10.82], [11.76, 12.84, 2.16], [0.54, 8.9, 10.79], [6.52, 13.15, 13.1], [2.44, 14.38, 5.84], [14.1, 0.26, 14.19], [1.03, 1.69, 10.21], [2.47, 3.88, 3.5], [11.46, 5.99, 7.77], [1.92, 11.17, 6.45], [5.89, 5.07, 3.18], [6.35, 5.05, 14.21], [1.28, 0.05, 1.94], [8.13, 13.31, 1.9], [9.37, 12.09, 10.74], [0.43, 11.61, 3.2], [12.91, 2.96, 8.98], [11.36, 13.83, 13.12], [9.83, 14.37, 5.14], [13.05, 8.05, 14.08]], "Sb": [[1.4, 10.25, 14.73], [3.12, 0.47, 13.29], [6.52, 2.64, 9.1], [9.75, 6.58, 0.43]], "Se": [[10.98, 8.91, 14.81], [5.42, 8.0, 10.97], [4.2, 13.03, 13.49], [11.99, 13.57, 4.42], [4.66, 4.42, 9.48], [13.62, 1.51, 10.74], [11.74, 14.66, 0.52], [9.8, 11.59, 1.79], [0.99, 13.66, 0.02], [10.19, 11.8, 12.98], [2.23, 10.59, 11.13], [0.1, 10.27, 5.08], [8.79, 9.87, 10.05], [3.67, 9.11, 14.38], [1.68, 3.32, 11.88], [13.58, 13.53, 12.46], [3.66, 12.27, 5.3], [2.42, 10.97, 2.08], [14.58, 1.81, 1.83], [13.48, 11.22, 1.72], [0.46, 13.89, 3.93], [4.13, 5.39, 13.36], [1.72, 7.08, 11.79], [12.75, 6.79, 9.58]], "Te": [[6.42, 0.24, 5.65], [4.6, 3.75, 5.05], [3.74, 0.85, 2.09], [0.85, 13.16, 7.69], [9.52, 7.62, 7.21], [1.23, 2.45, 7.75], [13.2, 5.53, 5.8], [6.8, 10.61, 13.36], [9.6, 6.54, 12.55], [5.56, 1.74, 12.3], [13.48, 5.59, 13.52], [0.27, 2.57, 4.2], [13.33, 9.67, 12.06], [5.44, 11.55, 8.86], [7.22, 4.57, 7.07], [11.15, 9.63, 6.28], [8.72, 0.61, 3.1], [4.92, 0.55, 7.94], [6.02, 11.91, 2.29], [11.82, 2.78, 13.25], [11.54, 3.59, 2.72], [0.18, 8.32, 8.23], [8.15, 6.11, 3.88], [14.7, 8.22, 1.27], [10.51, 3.92, 9.18], [2.78, 9.04, 7.64], [6.58, 3.34, 1.28], [11.12, 13.09, 9.1], [0.46, 5.58, 0.83], [7.94, 12.85, 6.09], [2.27, 14.44, 10.78], [6.54, 9.46, 7.34], [8.08, 4.25, 12.39], [7.76, 14.73, 14.71], [2.95, 3.28, 1.0], [9.95, 3.37, 0.4], [4.33, 6.94, 2.14], [7.41, 13.87, 10.75], [10.15, 1.34, 6.95], [6.93, 7.38, 0.31], [14.65, 4.9, 8.69], [12.4, 10.75, 8.46], [7.26, 9.66, 3.39], [1.92, 6.45, 3.59], [9.16, 3.75, 5.16], [13.0, 1.36, 6.91], [10.14, 0.92, 11.99], [11.89, 6.3, 3.45], [5.2, 8.8, 5.0]]}}, "density": {"method": "The volume that VASP's r²SCAN+rVV10 gave after the learned potential's quench.", "known_error": "It was about 4% under the measured density in 32 chalcogenide glasses and films.", "g_per_cm3": 5.1}, "thermal_conductivity": {"method": "Calculated by the harmonic theory of Allen and Feldman, in r²SCAN+rVV10 without spin, by our plane-wave PAW DFT code. That relaxed the cell's atoms again at its volume, to 0.003 eV/Å, and found its force constants by perturbation theory, at 300 eV and Γ. They were interpolated to 4×4×4 wavevectors, with the long-ranged forces of the Born charges. A mode's diffusivity sums its couplings to the others by the heat flux, and we gave that sum's delta function a Gaussian's standard deviation of 0.31 meV, which is four spacings of the lower half of the modes. The modes have Bose–Einstein statistics, and the structure is frozen at every temperature. Anharmonicity, the long free paths of sound waves, any electrons' heat and a film's interfaces are left out.", "known_error": "It usually reads low, and it failed its check on changes. For about 35 chalcogenide glasses and films at room temperature, it gave a median of about 0.75 of the measured value, and 0.6 to 1.15 for eight in ten. Most bulk selenides read about 0.7, as did Ge₂Sb₂Te₅, the best-measured film, while one laboratory's films and two Te-rich glasses mostly read high. It followed the changes among bulk Ge–Ga–Se glasses, but among like tellurides it did worse than assuming none. Other temperatures are unchecked, and many such glasses soften or crystallise below 600 K.", "at_300_k_w_per_m_k": 0.124, "along_x_y_and_z_at_300_k_w_per_m_k": [0.135, 0.11, 0.127], "by_temperature_w_per_m_k": {"100 K": 0.117, "150 K": 0.121, "200 K": 0.123, "250 K": 0.124, "300 K": 0.124, "400 K": 0.125, "500 K": 0.125, "600 K": 0.125}}, "dielectric_response": {"method": "Perturbation theory in r²SCAN+rVV10 by our DFT code, on one shifted k-point, with the ions' part from the harmonic modes at Γ. One soft mode can dominate that part in a cell.", "known_error": "These weren't checked against measurements, and defect levels in a quenched cell's gap can inflate them. In 99 chalcogenide cells the electronic constant was a median 6% above that of a method in VASP, and the static one 9%. In this cell, the program warned that the k-points may be too few for this response.", "electronic_dielectric_constant": 12.0, "static_dielectric_constant": 21.2, "mean_born_charges_e": {"Ge": 2.34, "Sb": 2.76, "Se": -1.61, "Te": -0.49}}, "run_times": ["r²SCAN+rVV10 relaxation, perturbation theory with a field and Allen–Feldman sums in our DFT code (99 atoms): 2,853 s on 16 vCPUs (AMD EPYC)."]}